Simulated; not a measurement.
{"formula": "Sc5TiRu6", "space_group": "Cmmm", "property": "optical response and colour of a metal", "method": {"name": "r²SCAN", "program": "our DFT code", "known_error": "In our tests on 21 metals, its reflectance near 633 nm missed the measured one by 4 percentage points in the median, but by 19 to 28 in copper, TiN and AuAl₂, and in an earlier test by 38 in VN."}, "notes": ["The spectrum is that of independent particles, without local fields or spin–orbit coupling. The free electrons' damping isn't calculated, but taken as 0.1 eV. The transitions between bands are smeared by 0.1 eV, and their lifetimes, which would smooth peaks and dips, are left out.", "A reflectance is a flat surface's at normal incidence, and the colour is that of its mirror reflection in daylight. They and ε are means over polarisations. The film is free-standing and has that mean ε, and the sunlight is AM1.5G. The sphere is far smaller than the wavelength, and a value for a range is a mean over photon energy. The dip is the lowest clear local minimum from 390 to 750 nm, and its place is only rough.", "The lowest plasmon is taken as the first energy at which ε₁ rises through zero with an ε₂ under 2, or under 5 if that zero is sharp. The strongest peak of energy loss can lie far higher. Over 8 eV ε₁ often grazes zero, so the plasmon can be many eV wide, and another zero could have counted. Its energy hasn't been tested against measurement."], "structure": {"cell": {"a": 4.482, "b": 13.439, "c": 6.348}, "sites": [["Sc", "2a", 0, 0, 0], ["Sc", "4i", 0, 0.3335, 0], ["Sc", "4j", 0, 0.3337, 0.5], ["Ti", "2d", 0, 0, 0.5], ["Ru", "4l", 0, 0.5, 0.2591], ["Ru", "8n", 0, 0.1625, 0.2549]], "relaxed_in": "r²SCAN", "starting_structure": "a calculated one from the Alexandria database"}, "values": {"unscreened_plasma_energy_of_free_electrons_eV": 6.69, "least_unscreened_plasma_energy_over_polarisations_eV": 6.59, "polarisation_of_plasmon_and_onset": "none, as they are those of the mean ε", "lowest_plasmon_eV": 11.13, "interband_onset_eV": null, "reflectance_percent": {"450 nm": 47, "550 nm": 46, "633 nm": 41, "650 nm": 39}, "permittivity_at_633_nm": {"ε1": 8.8, "ε2": 13}, "dip_in_reflectance": {"wavelength_nm": 720, "reflectance_percent": 32}, "interband_ε2": {"0.5 eV": 26, "0.75 eV": 14, "1 eV": 5.3, "1.25 eV": 3.0, "1.5 eV": 6.1, "2 eV": 13, "3 eV": 16, "5 eV": 15}, "colour_CIELAB": {"L*": 73, "a*": -3, "b*": -2, "C*": 4}, "sunlight_absorbed_by_an_opaque_piece_percent": 41, "daylight_through_a_10_nm_film_percent": 27, "width_of_hyperbolic_range_eV": 0.0, "absorption_of_a_small_sphere_in_water_um2_per_um3": {"400 to 700 nm": 12, "700 to 1350 nm": 10}, "mean_interband_ε2_from_800_to_2500_nm": 9.3}, "ground_state": {"method": "r²SCAN", "program": "our DFT code", "energy_above_hull_meV_per_atom": 7, "magnetic_order": "none"}, "repeats": [{"of": "a metal's optical spectrum", "report": ["Where the record gives no value, any figure that this repeat has for it isn't a value either.", "Optical spectrum by independent particles, in VASP with r²SCAN, on the structure that r²SCAN relaxed in our DFT code, without local fields or spin–orbit coupling. It takes from our DFT code what the highest bands add to ε₁. The free electrons' damping isn't calculated, but taken as 0.1 eV. VASP smears the transitions by 0.25 eV, against 0.1 in our DFT code, so more of the lowest ones' absorption can show at 0.5 eV. VASP's usual k-meshes left some of the spectrum's values unsettled, so they are all from a denser run.", "The free electrons' plasma energy is 6.40 eV (6.5 along a, 6.1 along b and 6.6 along c). The mean ε₁ first rises through zero at 1.60 eV, but with an ε₂ of 9.0 that is too damped to count as a plasmon. The lowest zero that is sharp, or has little loss, is the plasmon at 11.37 eV.", "The transitions between bands give a mean ε₂ of 53 at 0.5 eV, 7.3 at 1 eV, 14 at 2 eV, 16 at 3 eV and 15 at 5 eV. Up to 8 eV, it has a peak of 19 at 3.7 eV. It is already over 1 at 0.3 eV, the lowest energy that is looked at, so no onset is given. A clear window, in which it stays under 1 just above the plasmon, is looked for only where the plasmon lies under 5 eV.", "At 633 nm (1.96 eV) the mean ε is 6.7 + 14i, which carries no surface plasmon at this wavelength, so that the quality −ε₁/ε₂ counts as 0, and a flat surface reflects 42%, as a mean over polarisations.", "It reflects 47% at 450 nm, 46% at 550 nm and 41% at 650 nm, with a dip to 38% at 725 nm. In daylight that is a lightness L* of 73, with a* = −2 (red is positive and green negative) and b* = −2 (yellow is positive and blue negative), for a chroma of 3.", "An opaque piece absorbs 41% of sunlight (AM1.5G), and a free film 10 nm thick, with its ε averaged over directions, would pass 27% of daylight.", "A sphere of it in water, far smaller than the wavelength, has a cross-section for absorption, in μm² for each μm³, of 12 from 400 to 700 nm and 9.3 from 700 to 1350 nm, as means over photon energy. Between 0.5 and 5 eV its most prominent peak is at 1.49 eV, where it is 20 and ε is −3.9 + 7.8i for the polarisation that absorbs most. By 5 eV it has risen further, to 35. The sphere's plasmon needs ε₁ near −3.5 and a small ε₂.", "From 800 to 2500 nm the transitions between bands give a mean ε₂ of 13. Within that range their ε₂ is 53 at 0.5 eV, 17 at 0.75 eV, 7.3 at 1 eV, 5.0 at 1.25 eV and 6.9 at 1.5 eV.", "From 3.92 eV to 4.15 eV, ε₁ is negative for one polarisation and positive for another. But to count as hyperbolic it has to be larger in size than ε₂ in both, and no such range is 0.05 eV wide. Within that stretch it comes nearest at 4.01 eV, where ε is −0.51 + 19i along a, 0.45 + 18i along b and −0.28 + 19i along c.", "These values are from the mean of the spectra on several k-meshes, whose plasma energies are 6.2, 6.4 and 6.6 eV."]}], "notes_on_the_results": {"notes": ["The free electrons' plasma energy is 6.69 eV (6.7 along a, 6.6 along b and 6.8 along c). The mean ε₁ first rises through zero at 1.62 eV, but with an ε₂ of 7.7 that is too damped to count as a plasmon. The lowest zero that is sharp, or has little loss, is the plasmon at 11.13 eV.", "Up to 8 eV, the mean ε₂ of the transitions between bands has a local peak of 20 at 3.6 eV. It is already over 1 at 0.3 eV, the lowest energy that is looked at, so no onset is given. A clear window, in which it stays under 1 just above the plasmon, is looked for only where the plasmon lies under 5 eV.", "Between 0.5 and 5 eV, a small sphere of it in water absorbs with its most prominent peak at 1.46 eV, where its cross-section for each volume is 22 μm² per μm³ and ε is −4.1 + 6.9i for the polarisation that absorbs most. By 5 eV that cross-section has risen further, to 35. The sphere's plasmon needs ε₁ near −3.5 and a small ε₂.", "From 3.79 eV to 4.21 eV, ε₁ is negative for one polarisation and positive for another. But to count as hyperbolic it has to be larger in size than ε₂ in both, and no such range is 0.05 eV wide. Within that stretch it comes nearest at 3.97 eV, where ε is −0.55 + 19i along a, 0.53 + 18i along b and −0.35 + 20i along c."]}, "run_times": {"this_property": ["Our DFT code, r²SCAN single point with independent-particle optics (12 atoms, 320 k-points, 80-point k-mesh for the optics, 202 bands, k·p interpolation between the k-points): 2.5 min on 4 vCPUs (AMD EPYC)."]}}